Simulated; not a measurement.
{"title": "Diffusion of Cr through ZrB₂, by Zr vacancies", "series": ["Cr in conducting borides, oxides and phosphides, on a metal's site", "Guests in ZrB₂, on the Zr site"], "method": "Plane-wave PAW DFT in our DFT code, in a neutral periodic cell of the ideal crystal, of fixed size, at 0 K, with no zero-point energy or spin–orbit coupling. The learned potential PET-OMat-S 1.0 proposed starting structures, and gives none of the values. r²SCAN relaxed them with quicker settings: a 2×2×2 k-mesh, a smearing of 0.2 eV, coarser grids, larger cores for a host's late metals, and plane waves that fade out around 390 eV. r²SCAN's energies are single points at those structures, on a 5×5×5 mesh (interpolated from a coarser one) with that cutoff at 510 eV and a search for lower electronic and magnetic states, and are extrapolated from a smearing of 0.1 eV to none. PBEsol, RPBE and optB86b-vdW gave single points on the coarse mesh, with spin only where r²SCAN has moments and with those structures stretched to each one's own lattice, and take r²SCAN's correction for the mesh.", "search": "The potential found 8 forms and tried 55 paths between them. r²SCAN then made 9 relaxations, screened the saddles that could matter by single points, and made 3 climbing-image elastic bands, from bent starts. No saddle's vibrations were calculated. The search allows one vacancy, within 5.8 Å of the guest, and at most one host atom on a wrong site, so it leaves out clusters of vacancies. This is diffusion through the perfect lattice, while in a real film grain boundaries are often much faster.", "definitions": "The migration barrier is the highest saddle of the lowest path found on which the guest can travel without end, over the defect's lowest form. The pair has to travel as a whole, so the vacancy must also get round the guest, or leave it and come back. A binding energy is positive where the two attract. The activation energies are the highest saddle over the lone guest on its site, with and without the cost of making the vacancy, and hold at low temperature while few guests are paired. But where a vacancy costs less than the binding energy, most guests on these sites are paired in equilibrium, so the one with equilibrium vacancies counts from the pair, and equals the migration barrier. Clusters aren't allowed for. A guest that prefers another sort of site has to pay that difference too. A removed host atom goes to a reservoir at either of two limits. Each is where the host meets that pure element (hexagonal close-packed Zr; α-rhombohedral B) or, if that comes first, where the other element's vacancies cost nothing. Each method has its own limits, which are named as in r²SCAN. These are outer bounds, which ignore antisites, the host's other compounds and any that the guest would form. A relaxation volume is by how much the defect would swell the crystal at a fixed shape (which the bulk modulus also assumes), and directions are on the conventional cell's three axes.", "known_errors": "Against measurements, the main method's activation energies with equilibrium vacancies, taken at a pure element's chemical potential or midway between the two and not at these records' narrower limits, were 51% off on average (2.25 eV, and at worst 101% too high, for Mo in MoSi₂) for 10 cases in TiC, ZrC, NbC, NiAl, MoSi₂, TiSi₂, CoSi₂ and TiN, and 9 were too high. That misses our mark for the values. The other functionals erred alike. The cell's size and the search's limits explain a part. The rest, which wasn't tested, is probably that real samples are off stoichiometry, and diffuse by clusters of defects or along boundaries. So diffusion in a real film may be many decades faster. The barrier wasn't checked apart from the other terms. In tests, a final mesh 1.6 times as dense moved 9 barriers by 0.01 eV on average (0.4% of their size, and 0.03 eV at most), and 21 vacancies' formation energies by 0.03 eV on average (1.4% of their size, and 0.13 eV at most). Cells of twice the size moved 14 barriers by 0.09 eV on average (3.0% of their size, and 0.39 eV at most), and 12 vacancies' formation energies by 0.07 eV on average (2.3% of their size, and 0.29 eV at most). VASP in our DFT code's place moved 7 barriers by 0.01 eV on average (0.3% of their size, and 0.02 eV at most), and 4 vacancies' formation energies by 0.01 eV on average (0.3% of their size, and 0.02 eV at most). The search can miss a lower path or form. Of 53 routes that a test searched again, twice as hard and with other potentials, 4 ended with a saddle or a resting form over 0.1 eV lower, and 2 with one that much higher, by up to 23% of the barrier. Binding energies are less sure in proportion. The denser mesh moved 7 of them by 0.03 eV on average (9% of their size, and 0.06 eV at most), and the larger cells moved 10 by 0.04 eV (10%, and 0.14 eV at most).", "host": {"name": "ZrB₂", "structure": "AlB₂ type", "space_group": "P6/mmm (191)", "r²SCAN lattice constants, Å": [3.168, 3.168, 3.551], "r²SCAN bulk modulus, GPa": 243, "supercell": "192 sites, at least 12.67 Å from their images", "formation energy, eV per atom": {"r²SCAN": -1.07, "PBEsol": -1.08, "RPBE": -1.0, "optB86b-vdW": -1.05}, "r²SCAN mean Bader charges, e": {"Zr": 1.65, "B": -0.83}, "r²SCAN chemical potentials, in eV from the pure elements'": {"Zr-rich": {"Zr": 0.0, "B": -1.6}, "B-rich": {"Zr": -3.2, "B": 0.0}}}, "values": {"migration barrier, eV": {"r²SCAN": 5.17, "PBEsol": 5.43, "RPBE": 5.1, "optB86b-vdW": 5.23}, "vacancy's formation energy, eV": {"against pure Zr": {"r²SCAN": 5.22, "PBEsol": 5.71, "RPBE": 5.01, "optB86b-vdW": 5.4}, "Zr-rich": {"r²SCAN": 5.22, "PBEsol": 5.71, "RPBE": 5.01, "optB86b-vdW": 5.4}, "B-rich": {"r²SCAN": 2.02, "PBEsol": 2.47, "RPBE": 2.02, "optB86b-vdW": 2.24}}, "activation energy with equilibrium vacancies, eV": {"Zr-rich": {"r²SCAN": 10.23, "PBEsol": 10.73, "RPBE": 9.82, "optB86b-vdW": 10.26}, "B-rich": {"r²SCAN": 7.03, "PBEsol": 7.49, "RPBE": 6.83, "optB86b-vdW": 7.1}}, "binding energy of the lowest pair, eV": {"r²SCAN": 0.16, "PBEsol": 0.41, "RPBE": 0.29, "optB86b-vdW": 0.36}, "activation energy at a fixed concentration of vacancies, eV": {"r²SCAN": 5.0, "PBEsol": 5.02, "RPBE": 4.81, "optB86b-vdW": 4.86}, "r²SCAN binding energy of a pair 5.49 Å apart, partly with the quicker settings, eV": -0.07, "the path's highest hop that moves the guest": {"in which": "the guest moves 3.01 Å", "its top over the lowest pair, eV": {"r²SCAN": 3.18, "PBEsol": 3.9, "RPBE": 3.38, "optB86b-vdW": 3.65}}, "directions": "That barrier is for travel within the (0 0 1) plane or any equivalent. A vacancy that goes further than 5.8 Å from the guest wasn't tried, and might open more directions at that barrier.", "migration barrier in all three dimensions (an upper bound), eV": {"r²SCAN": 8.05, "PBEsol": 8.3, "RPBE": 7.72, "optB86b-vdW": 8.08}, "agreement": "r²SCAN, PBEsol, RPBE and optB86b-vdW put the migration barrier from 5.10 to 5.43 eV, a spread of 6% of r²SCAN's value."}, "rates": {"about": "Each is log₁₀ of a rate in s⁻¹, as ν exp(−E/kT) with that functional's energy. ν is 5.4 THz, the frequency in a sine-shaped well of the limiting hop's r²SCAN height, length and mass. That leaves out the entropy and the number of equivalent hops, which can add two or more decades, and an error of 0.1 eV is 0.75 decades at 400 °C.", "one pair's passages over the highest saddle": {"100 °C": {"r²SCAN": -57.1, "PBEsol": -60.6, "RPBE": -56.2, "optB86b-vdW": -57.8}, "400 °C": {"r²SCAN": -26.0, "PBEsol": -27.9, "RPBE": -25.5, "optB86b-vdW": -26.4}, "800 °C": {"r²SCAN": -11.5, "PBEsol": -12.8, "RPBE": -11.2, "optB86b-vdW": -11.8}}}, "the lowest form, in r²SCAN": {"form": "The guest is on a site of Zr, 0.08 Å from its centre. Empty site: Zr (3.1 Å from the guest).", "guest's nearest atoms' distances, Å": {"B": [2.46, 2.46, 2.46, 2.46, 2.51, 2.51, 2.51, 2.51, 2.56, 2.56, 2.56, 2.56], "Zr": [3.09, 3.1, 3.18, 3.19]}, "guest's Bader charge, e": 1.08, "guest's Bader volume, Å³": 10.4, "guest's moment, μB": 2.29, "relaxation volume, Å³": -9.6, "guest's moment in the other methods, μB": {"PBEsol": 1.21, "RPBE": 1.7, "optB86b-vdW": 1.4}, "atoms around the guest (x y z from it, Å)": "B 1.52 -0.86 1.73; B 1.52 -0.86 -1.73; B -0.02 -1.75 -1.73; B -0.02 -1.75 1.73; B 1.52 0.95 1.76; B 1.52 0.95 -1.76; B -1.59 -0.84 -1.76; B -1.59 -0.84 1.76; B -0.04 1.86 1.75; B -0.04 1.86 -1.75; B -1.60 0.96 -1.75; B -1.60 0.96 1.75; Zr 3.09 0.03 0.00; Zr -1.57 -2.67 0.00; Zr 1.54 2.79 0.00; Zr -3.19 0.06 0.00; Zr -1.62 2.80 0.00"}, "the highest saddle, in r²SCAN": {"on a hop in which": "an atom of Zr moves 3.07 Å", "that atom's nearest atoms' distances, Å": {"B": [2.18, 2.18, 2.38, 2.38, 2.69, 2.69, 2.69, 2.69], "Cr": [2.63]}, "guest's nearest atoms' distances, Å": {"B": [2.34, 2.34, 2.41, 2.41, 2.42, 2.42, 2.64, 2.64, 2.64, 2.64, 3.02, 3.03], "Zr": [2.63, 2.9, 2.9]}, "guest's Bader charge, e": 0.85, "guest's Bader volume, Å³": 10.4, "guest's moment, μB": 2.45, "relaxation volume, Å³": -2.7, "guest's moment in the other methods, μB": {"PBEsol": 0.66, "RPBE": 1.53, "optB86b-vdW": 0.9}, "atoms around the guest (x y z from it, Å)": "B -1.32 0.76 1.78; B -1.31 0.76 -1.79; B -1.28 -1.04 1.76; B 0.26 1.63 1.76; B -1.27 -1.04 -1.77; B 0.27 1.63 -1.77; Zr 2.28 -1.32 -0.01; B 0.34 -1.94 1.76; B 1.85 0.68 1.76; B 0.34 -1.94 -1.77; B 1.85 0.68 -1.77; Zr -1.32 2.59 0.00; Zr -2.90 -0.15 0.00; B 1.86 -1.08 2.13; B 1.86 -1.08 -2.13; Zr -1.23 -2.86 0.00; Zr 1.87 2.49 0.00"}, "path": {"about": "Energies here are r²SCAN's with the quicker settings, over form A, which is the lowest with the final ones. These hops can be repeated without end, and each round advances the guest by 1.58 Å along [1 0 0] on average.", "forms": {"A": {"energy, eV": 0.0, "form": "The guest is on a site of Zr, 0.08 Å from its centre. Empty site: Zr (3.1 Å from the guest)."}}, "hops": [{"from": "A", "to": "A", "in which": "an atom of Zr moves 3.07 Å", "top, eV": 5.12}, {"from": "A", "to": "A", "in which": "the guest moves 3.01 Å", "top, eV": 3.12}]}, "run_times": ["r²SCAN relaxation of the perfect supercell, in our DFT code (192 atoms): 78 s on 16 vCPUs (AMD EPYC).", "r²SCAN single points at the full cutoff, on the fine mesh with a search for lower electronic states, and on the coarse mesh, in our DFT code, 2 runs (191 to 192 atoms): 568 to 608 s each on 32 vCPUs (AMD EPYC).", "single points in PBEsol, RPBE, optB86b-vdW, in our DFT code, 2 runs (191 to 192 atoms): 296 to 308 s each on 8 vCPUs (AMD EPYC).", "relaxations of a reference crystal or molecule in each functional, in our DFT code, 8 runs (2 to 36 atoms): 7 to 52 s each on 8 vCPUs (AMD EPYC).", "a search for forms and paths with the learned potential PET-OMat-S 1.0, which only proposes structures (191 atoms): 2,040 s on 8 vCPUs (AMD EPYC).", "a stretch of the search for the lowest path, which is many r²SCAN relaxations and elastic bands, in our DFT code (191 atoms): 279 s on one H100.", "r²SCAN single points at the full cutoff, on the fine mesh with a search for lower electronic states, and on the coarse mesh, in our DFT code, 6 runs (191 to 192 atoms): 34 to 46 s each on one H100.", "single points in PBEsol, RPBE, optB86b-vdW, in our DFT code, 2 runs (191 to 192 atoms): 46 to 146 s each on one H100.", "a search for single sites' forms with the learned potential PET-OMat-S 1.0, which only proposes structures, 2 runs (191 to 192 atoms): 99 to 496 s each on 4 vCPUs (Intel Xeon).", "r²SCAN relaxations of one site, in our DFT code, 2 runs (191 to 192 atoms): 77 to 629 s each on 8 vCPUs (AMD EPYC, Intel Xeon 6975P-C)."]}